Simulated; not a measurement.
{"formula": "Rb2NiRh3F12", "space_group": "R-3m", "property": "Bader charges", "method": {"name": "r²SCAN+U (U = 2.4 eV on Ni), with Bader's analysis of the density", "program": "our DFT code", "known_error": "In our tests on over 100 crystals, our DFT code's and VASP's mean charges of an element differed by 0.01 e in the median, and by about 0.3 e at most, in perchlorates, where our DFT code's match a calculation with all the electrons."}, "notes": ["Sites are numbered by element in the order of the structure's list, and are given only where an element's atoms differ by 0.05 e or more.", "A Bader charge is not an oxidation state: in a salt it's usually smaller, and in an alloy it also counts how the atoms share the space.", "Our own script averages the atoms' charges, and gives any maximum of the density on a bond between two like atoms of a non-metal or metalloid to those atoms.", "Electrons between the atoms, as in an electride, count as an atom's unless the density has a maximum there.", "The remaining notes are on the crystal's structure and ground state.", "r²SCAN+U can choose the wrong magnetic order, or give one to a crystal that really has none."], "caution": "The crystal's structure or ground state is in some doubt; see the notes after the results.", "structure": {"cell": {"a": 7.391, "c": 17.79}, "sites": [["Rb", "6c", 0, 0, 0.3649], ["Ni", "3a", 0, 0, 0], ["Rh", "9d", 0.5, 0, 0.5], ["F", "18h", 0.1328, 0.8672, 0.9422], ["F", "18h", 0.135, 0.865, 0.1963]], "relaxed_in": "r²SCAN+U (U = 2.4 eV on Ni)", "starting_structure": "a calculated one from the Alexandria database"}, "values": {"mean_charges_e": {"Rb": 0.94, "Ni": 1.51, "Rh": 1.55, "F": -0.67}, "charges_of_unlike_sites_e": {"F1": -0.7, "F2": -0.65}, "mean_basin_volumes_Å3": {"Rb": 30.0, "Ni": 8.6, "Rh": 12.9, "F": 14.3}}, "ground_state": {"method": "r²SCAN+U", "program": "our DFT code", "energy_above_hull_meV_per_atom": 33, "magnetic_order": "ferromagnetic", "kind_of_order_is_decided_in_this_method": false}, "notes_on_the_results": {"notes": ["The remaining notes are on the crystal's structure and ground state.", "The magnetic order is undecided, since the lowest states are too close to rank with confidence.", "The ground state's Fermi level lies about 0.1 eV above a gap of about 1.1 eV, with 1 electron between them for every 18 atoms.", "The crystal comes out as a metal with its U, which suits insulators: a U favours moments, and an order of charges or orbitals that would open a gap can be missed."]}, "run_times": {"this_property": ["Our DFT code, r²SCAN+U single point with Bader charges (18 atoms, 400 k-points, spin-polarised): 39 s on 16 vCPUs (Intel Xeon)."]}}